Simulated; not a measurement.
{"formula": "Ca2Al3Si3O13", "space_group": "P2_1/m", "property": "electric field gradients and quadrupole couplings", "method": {"name": "r²SCAN", "program": "dft", "known_error": "In our tests on 74 crystals, none a known magnet or with a U, 83 quadrupole couplings lay typically 10% from the measured ones, but small ones can be far off, and in four salts with nearly degenerate d orbitals Fe's Mössbauer splittings were mostly 1.6 to 3 times too large."}, "notes": ["The gradients are for atoms at rest. Vzz is the tensor's principal value of largest size. A coupling is the size of eQVzz/h, for the isotope's tabulated quadrupole moment Q (Stone, IAEA, INDC(NDS)-0833, 2021). A site's number counts its element's sites in the structure's order.", "The gradients are those of the magnetic state, whose order, uneven filling of the orbitals or slight distortion can give a site a gradient or an asymmetry that the structure's symmetry forbids. Where it makes a site's atoms differ, the largest is given. An NQR line leaves out the hyperfine field of that order, which would split it.", "The remaining notes are on the crystal's structure and ground state.", "Where the moments lie on non-metals, the gap in r²SCAN can be far narrower than a hybrid functional's.", "r²SCAN can choose the wrong magnetic order, or give one to a crystal that really has none."], "caution": "Some of these results are doubtful; see the notes after them.", "structure": {"cell": {"a": 8.788, "b": 5.598, "c": 10.064, "beta": 114.48}, "sites": [["Ca", "2e", 0.1103, 0.25, 0.3604], ["Ca", "2e", 0.6602, 0.25, 0.0731], ["Al", "2a", 0, 0, 0], ["Al", "2d", 0.5, 0, 0.5], ["Al", "2e", 0.4362, 0.25, 0.7279], ["Si", "2e", 0.0828, 0.25, 0.7642], ["Si", "2e", 0.3679, 0.25, 0.1809], ["Si", "2e", 0.7901, 0.25, 0.4449], ["O", "2e", 0.1669, 0.25, 0.0805], ["O", "2e", 0.2779, 0.25, 0.8], ["O", "2e", 0.3923, 0.25, 0.353], ["O", "2e", 0.5678, 0.25, 0.6278], ["O", "2e", 0.8314, 0.25, 0.3073], ["O", "2e", 0.8498, 0.25, 0.958], ["O", "2e", 0.9749, 0.25, 0.5857], ["O", "4f", 0.0196, 0.02, 0.8261], ["O", "4f", 0.3085, 0.5053, 0.547], ["O", "4f", 0.4586, 0.0149, 0.148]], "relaxed_in": "r²SCAN", "starting_structure": "a calculated one from the Alexandria database"}, "values": {"sites": {"Ca1": {"Vzz_1e21_V_per_m2": -5.45, "asymmetry": 0.29, "isotope": "43Ca", "quadrupole_coupling_size_MHz": 5.37, "highest_NQR_line_MHz": 1.14}, "Ca2": {"Vzz_1e21_V_per_m2": -4.82, "asymmetry": 0.5, "isotope": "43Ca", "quadrupole_coupling_size_MHz": 4.75, "highest_NQR_line_MHz": 0.991}, "Al1": {"Vzz_1e21_V_per_m2": 2.42, "asymmetry": 0.28, "Vzz_axis": "towards a neighbouring O", "isotope": "27Al", "quadrupole_coupling_size_MHz": 8.56, "highest_NQR_line_MHz": 2.53}, "Al2": {"Vzz_1e21_V_per_m2": -3.71, "asymmetry": 0.36, "Vzz_axis": "towards a neighbouring O", "isotope": "27Al", "quadrupole_coupling_size_MHz": 13.2, "highest_NQR_line_MHz": 3.85}, "Al3": {"Vzz_1e21_V_per_m2": -4.36, "asymmetry": 0.4, "Vzz_axis": "towards a neighbouring O", "isotope": "27Al", "quadrupole_coupling_size_MHz": 15.5, "highest_NQR_line_MHz": 4.51}, "Si1": {"Vzz_1e21_V_per_m2": -2.85, "asymmetry": 0.8}, "Si2": {"Vzz_1e21_V_per_m2": 0.86, "asymmetry": 0.71}, "Si3": {"Vzz_1e21_V_per_m2": 2.98, "asymmetry": 0.97}, "O1": {"Vzz_1e21_V_per_m2": 6.51, "asymmetry": 0.74, "isotope": "17O", "quadrupole_coupling_size_MHz": 4.03, "highest_NQR_line_MHz": 1.11}, "O2": {"Vzz_1e21_V_per_m2": 6.59, "asymmetry": 0.37, "isotope": "17O", "quadrupole_coupling_size_MHz": 4.08, "highest_NQR_line_MHz": 1.19}, "O3": {"Vzz_1e21_V_per_m2": 5.53, "asymmetry": 0.56, "isotope": "17O", "quadrupole_coupling_size_MHz": 3.42, "highest_NQR_line_MHz": 0.975}, "O4": {"Vzz_1e21_V_per_m2": -3.31, "asymmetry": 0.43, "isotope": "17O", "quadrupole_coupling_size_MHz": 2.05, "highest_NQR_line_MHz": 0.594}, "O5": {"Vzz_1e21_V_per_m2": 3.45, "asymmetry": 0.5, "isotope": "17O", "quadrupole_coupling_size_MHz": 2.14, "highest_NQR_line_MHz": 0.614}, "O6": {"Vzz_1e21_V_per_m2": 20.4, "asymmetry": 0.05, "isotope": "17O", "quadrupole_coupling_size_MHz": 12.6, "highest_NQR_line_MHz": 3.79}, "O7": {"Vzz_1e21_V_per_m2": 7.7, "asymmetry": 0.04, "isotope": "17O", "quadrupole_coupling_size_MHz": 4.77, "highest_NQR_line_MHz": 1.43}, "O8": {"Vzz_1e21_V_per_m2": 5.06, "asymmetry": 0.4, "isotope": "17O", "quadrupole_coupling_size_MHz": 3.13, "highest_NQR_line_MHz": 0.912}, "O9": {"Vzz_1e21_V_per_m2": 4.78, "asymmetry": 0.55, "isotope": "17O", "quadrupole_coupling_size_MHz": 2.96, "highest_NQR_line_MHz": 0.842}, "O10": {"Vzz_1e21_V_per_m2": 6.0, "asymmetry": 0.54, "isotope": "17O", "quadrupole_coupling_size_MHz": 3.72, "highest_NQR_line_MHz": 1.06}}}, "ground_state": {"method": "r²SCAN", "program": "dft", "energy_above_hull_meV_per_atom": 68, "magnetic_order": "ferromagnetic", "kind_of_order_is_decided_in_this_method": false}, "notes_on_the_results": {"notes": ["By Löwdin's projections, Al1's p orbital along the axis of Vzz holds 0.40 electrons, and the two across it 0.43 each on average; Al2's p orbital along the axis of Vzz holds 0.43 electrons, and the two across it 0.41 each on average; Al3's p orbital along the axis of Vzz holds 0.43 electrons, and the two across it 0.40 each on average. These counts move charge from anions to cations, so they compare only between sites with like neighbours, and to about 0.03 electron. In our tests an imbalance of under 0.2 electron followed the gradient poorly.", "Where the asymmetry is near 1, Vzz's sign and axis say little.", "The remaining notes are on the crystal's structure and ground state.", "The magnetic order is undecided, since the lowest states are too close to rank with confidence."]}, "run_times": {"this_property": ["r²SCAN single point with electric field gradients (42 atoms, 100 k-points, spin-polarised): 29 s on 16 vCPUs (AMD EPYC).", "r²SCAN single point (42 atoms, 100 k-points, spin-polarised): 1.7 min on 16 vCPUs (Intel Xeon).", "Together these used 35 vCPU-minutes."]}}